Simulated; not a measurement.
{"material": "AlN with La on 16.7% of the cation sites, as a (0001) film at -1% biaxial strain", "series": ["AlN with 8 X on cation sites, in a cell of 48 formula units, as a film at -1% strain: the element X changes", "AlN with n La on cation sites, in a cell of 48 formula units, as a film at -1% strain: the number n changes", "AlN with 8 La on cation sites, in a cell of 48 formula units, as a film: the strain changes", "Wurtzites with 8 La on cation sites, in a cell of 48 formula units, as a film at -1% strain: the host changes"], "method": "Plane-wave PAW DFT in our DFT code, with static nuclei, in a neutral periodic cell of 48 formula units, Al40La8N48. Structures were searched with the learned potential PET-MAD, which also proposed the steps, and relaxed on r²SCAN+rVV10's forces at the k-point (¼, ¼, ¼). Values in r²SCAN, PBEsol and LDA are each relaxed again in that functional, on its own lattice, and HSE06's are single points on the r²SCAN+rVV10 structures. Energies, gaps and charges are taken on four k-points that include Γ, after a search for lower electronic states, which also tries spin in the main method, and in the others if the gap is narrow. A gap is between the last filled and the first empty level there, a defect's included. The smooth cutoff is centred at 570 eV, or 510 eV in HSE06. The film is a bulk cell with no surfaces, whose plane is held at this strain from the same composition's stress-free wurtzite phase (positive is tensile). Its height is free. The cations are in one fixed quasi-random arrangement. Coordinations are Hoppe's effective ones, with their weighted bond lengths. The dopants' and vacancies' sites aren't searched again in the reversed state, so it can differ in energy. Uniform reversal is a climbing elastic band on which the columns of atoms along c are held in step. The atoms are otherwise free. A barrier is its top over the starting state. That top wasn't tested for a second unstable direction, so a lower way may lie beside it. The polarisation is half the charge that a reversal moves along c, by Berry phases. Those phases, and the images' and the reversed state's energies, are at (¼, ¼, ¼). The steepest slope is the field along c at which the band's own path would run downhill throughout. Nothing is relaxed in a field, so it only estimates the intrinsic coercive field. Real films switch by nuclei and moving walls, at lower fields. The free path holds no atoms, and its barrier depends on the cell's size. It was searched with PET-MAD, on which its way between the saddles rests. The other methods have only the saddle that is highest in the main one.", "known_errors": ["The checks against measurements give mean differences, for r²SCAN+rVV10 unless another method is named. Our marks were set beforehand. A value's is in brackets, and changes between compositions or stresses have to be within 50% of their size, with 80% going the right way.", "The polarisation, against the remanent one of AlScN, AlBN, AlYN, AlGdN, GaScN and ZnMgO films: 7% off on 15 values (mark 10%); the changes are 37% off; 6 of 6 go the right way. This met our marks.", "The steepest slope of a uniform reversal's energy against its polarisation, in stress-free cells, against alloy films' coercive fields: 4.0 times as large on 9 values (mark 50%). This missed our marks. In clamped AlScN it's 6 times. Films switch by nuclei and moving walls.", "That slope's relative changes, against those of coercive fields: the changes are 39% off; 12 of 14 go the right way. This met our marks.", "Barriers have no measured values. Other dopants weren't checked, nor the effects of vacancies.", "VASP's r²SCAN+rVV10 differs by 1% on 6 barriers (of 228 meV per formula unit on average).", "In undoped crystals, on 24 barriers (of 409 meV per formula unit on average), the differences from the RPA are 3% for r²SCAN+rVV10, 4% for r²SCAN, 8% for PBEsol, 4% for LDA and 2% for HSE06.", "The free path is searched twice, the second time harder, and the lower sound one is kept. ", "Our DFT code warns that the Berry phases' mesh is coarse, but 2×2×4 k-points changed 7 polarisations by 0.2% at most.", "Another quasi-random arrangement of the dopants changed 12 uniform barriers by 4% on average, and 19 meV per formula unit at most."], "starting_state": {"r²SCAN+rVV10": {"a_A": 3.213, "c_A": 5.227, "c_over_a": 1.627, "mean_u": 0.3795, "least_and_most_buckling_of_a_column_A": [0.12, 0.81], "volume_per_cation_site_A3": 23.36, "by_element": {"Al": {"coordination": 3.9, "bond_A": 1.906, "bader_charge_e": 2.48}, "La": {"coordination": 4.1, "bond_A": 2.329, "bader_charge_e": 1.8}, "N": {"coordination": 3.5, "bond_A": 1.915, "bader_charge_e": -2.37}}, "mean_stress_in_the_plane_GPa": -3.6}, "gap_eV": {"r²SCAN+rVV10": 2.82, "HSE06": 3.63}}, "uniform_reversal": {"by the layered hexagonal structure": {"motion": "Each buckled layer flattens, and buckles the other way.", "barrier_meV_per_formula_unit": {"r²SCAN+rVV10": 468.1, "r²SCAN": 458.9, "PBEsol": 444.1, "LDA": 459.2, "HSE06": 463.4}, "polarisation_uC_per_cm2": {"r²SCAN+rVV10": 126.7, "r²SCAN": 126.2, "PBEsol": 125.8, "LDA": 127.9}, "steepest_slope_as_a_field_there_and_back_MV_per_cm": {"r²SCAN+rVV10": [47.2, 46.7], "r²SCAN": [46.4, 46.0], "PBEsol": [42.9, 43.2], "LDA": [45.4, 45.5]}, "reversed_state's_energy_meV_per_formula_unit": {"r²SCAN+rVV10": 11.2, "r²SCAN": 11.3, "PBEsol": 10.6, "LDA": 10.8}, "r²SCAN+rVV10": {"anions'_mean_travel_against_the_cations_A": 1.259, "effective_charge_of_an_anion_over_that_travel_e": -2.93, "images": {"charge_switched_uC_per_cm2": [0.0, 0.6, 2.7, 11.9, 34.3, 65.5, 101.9, 138.1, 173.1, 211.2, 240.2, 252.0, 253.4], "energy_meV_per_formula_unit": [0.0, 2.8, 20.5, 80.2, 223.6, 377.1, 452.2, 468.5, 433.1, 277.7, 97.0, 23.9, 11.2], "largest_force_left_eV_per_A": 0.08}}, "top": {"r²SCAN+rVV10": {"a_A": 3.213, "c_A": 5.293, "c_over_a": 1.648, "mean_u": 0.5116, "least_and_most_buckling_of_a_column_A": [-0.09, -0.02], "volume_per_cation_site_A3": 23.66, "by_element": {"Al": {"coordination": 3.5, "bond_A": 1.848, "bader_charge_e": 2.48}, "La": {"coordination": 3.6, "bond_A": 2.306, "bader_charge_e": 1.81}, "N": {"coordination": 3.0, "bond_A": 1.851, "bader_charge_e": -2.37}}, "mean_stress_in_the_plane_GPa": -13.7}, "gap_eV": {"r²SCAN+rVV10": 2.04, "HSE06": 2.75}}}}, "lowest_free_path_found": {"search": "PET-MAD relaxed 10 paths, towards 1 reversed state. The one that was kept, by its r²SCAN+rVV10 top, began as the route by the layered hexagonal structure, taken by single columns. It has 18 high summits in PET-MAD, of which r²SCAN+rVV10 refined 1.", "barrier_meV_per_formula_unit": {"r²SCAN+rVV10": 48.8, "r²SCAN": 45.7, "PBEsol": 48.3, "LDA": 50.1, "HSE06": 46.0}, "PET-MAD": {"deepest_well_on_the_way_under_both_polar_states_meV_per_formula_unit": 11}, "r²SCAN+rVV10": {"barrier_eV_per_cell": 2.34, "barrier_over_the_lowest_uniform_one": 0.1, "columns_at_the_top": {"under a fifth of the way": 1, "on their way": 2, "over four fifths of the way": 21}}, "top": {"r²SCAN+rVV10": {"a_A": 3.213, "c_A": 5.29, "c_over_a": 1.647, "mean_u": 0.5999, "least_and_most_buckling_of_a_column_A": [-0.88, 0.7], "volume_per_cation_site_A3": 23.65, "by_element": {"Al": {"coordination": 3.9, "bond_A": 1.899, "bader_charge_e": 2.49}, "La": {"coordination": 4.1, "bond_A": 2.346, "bader_charge_e": 1.81}, "N": {"coordination": 3.4, "bond_A": 1.905, "bader_charge_e": -2.37}}, "mean_stress_in_the_plane_GPa": -4.2}, "gap_eV": {"r²SCAN+rVV10": 2.7, "HSE06": 3.49}}}, "changes": {"from": "AlN with La on 16.7% of the cation sites, as a (0001) film at 0% biaxial strain", "the barrier to uniform reversal by the layered hexagonal structure, in meV per formula unit": {"r²SCAN+rVV10": 31.9, "r²SCAN": 30.3, "PBEsol": 33.7, "LDA": 34.8, "HSE06": 31.9, "methods_agree_on_the_sign": "yes"}, "the barrier on the lowest free path found, in meV per formula unit": {"r²SCAN+rVV10": 4.5, "r²SCAN": 5.2, "PBEsol": 3.6, "LDA": 3.5, "HSE06": 5.6, "methods_agree_on_the_sign": "yes"}, "the polarisation that reverses by the layered hexagonal structure, in μC/cm²": {"r²SCAN+rVV10": 4.4, "r²SCAN": 4.3, "PBEsol": 4.7, "LDA": 4.8, "methods_agree_on_the_sign": "yes"}}, "r²SCAN+rVV10_structure_at_the_top_by_the_layered_hexagonal_structure": {"cell_A": [[9.639, 0.0, 0.0], [0.0, 11.13, 0.0], [0.0, 0.0, 10.587]], "fractional_positions": {"Al": "0.9846 0.9975 0.9310; 0.1541 0.2375 0.9394; 0.0051 0.1683 0.2223; 0.1712 0.4175 0.1403; 0.9924 0.0009 0.5291; 0.1436 0.2500 0.4987; 0.9887 0.1638 0.7359; 0.1663 0.3996 0.7604; 0.9992 0.4945 0.9228; 0.1580 0.7541 0.9559; 0.0215 0.6873 0.2028; 0.1568 0.9410 0.1630; 0.9852 0.4995 0.5369; 0.1506 0.7514 0.4509; 0.9841 0.6724 0.7487; 0.1568 0.9231 0.7619; 0.3282 0.9975 0.9505; 0.5054 0.2414 0.9676; 0.3230 0.1805 0.1629; 0.5193 0.4003 0.1571; 0.5060 0.2572 0.4514; 0.3280 0.1559 0.7605; 0.3475 0.4891 0.9645; 0.4872 0.7354 0.9031; 0.4972 0.9597 0.2264; 0.5075 0.7556 0.5007; 0.4989 0.9193 0.7108; 0.8358 0.2546 0.9406; 0.6825 0.1706 0.1808; 0.6648 0.0121 0.4801; 0.8195 0.2487 0.5308; 0.6687 0.1428 0.7819; 0.8342 0.4193 0.7345; 0.6784 0.5047 0.9600; 0.8370 0.7372 0.9653; 0.8572 0.9332 0.2858; 0.6668 0.5035 0.4681; 0.8502 0.7486 0.4962; 0.6768 0.6693 0.7137; 0.8217 0.9127 0.6906", "La": "0.3181 0.0085 0.4621; 0.5290 0.3911 0.6997; 0.3432 0.6757 0.1936; 0.2910 0.4713 0.3969; 0.2925 0.6570 0.6852; 0.6588 0.9515 0.0097; 0.8745 0.4256 0.2578; 0.6820 0.6830 0.2256", "N": "0.0134 0.0121 0.2411; 0.1570 0.2610 0.1959; 0.9877 0.1635 0.5321; 0.0932 0.3957 0.4658; 0.9847 0.9961 0.7312; 0.1606 0.2370 0.7533; 0.9884 0.1603 0.9383; 0.1649 0.4087 0.9514; 0.0841 0.5374 0.2329; 0.1544 0.7816 0.1438; 0.0148 0.6563 0.5122; 0.1284 0.9034 0.4867; 0.0079 0.4976 0.7405; 0.1290 0.7670 0.7771; 0.9917 0.6529 0.9519; 0.1577 0.9358 0.9531; 0.3251 0.0194 0.2024; 0.5053 0.2350 0.1606; 0.3248 0.2236 0.4688; 0.5293 0.4136 0.4149; 0.3193 0.9976 0.7194; 0.5006 0.2071 0.7705; 0.3246 0.1636 0.9667; 0.5143 0.4083 0.9500; 0.3490 0.4648 0.1523; 0.5128 0.8081 0.2036; 0.3333 0.6981 0.4473; 0.5224 0.9160 0.5266; 0.3210 0.4636 0.7123; 0.5117 0.7459 0.7145; 0.3269 0.6527 0.9435; 0.4598 0.8931 0.9256; 0.6766 0.0144 0.2537; 0.8394 0.2342 0.2411; 0.6554 0.1736 0.4996; 0.8125 0.4203 0.5375; 0.6714 0.9874 0.7442; 0.8179 0.2503 0.7417; 0.6814 0.1668 0.9764; 0.8469 0.4131 0.9631; 0.6725 0.4887 0.1642; 0.8888 0.7684 0.2886; 0.6711 0.6654 0.4798; 0.8278 0.9252 0.4946; 0.6992 0.5223 0.7758; 0.8341 0.7509 0.6853; 0.6610 0.6836 0.9665; 0.8715 0.8885 0.9945"}}, "run_times": ["one route's r²SCAN+rVV10 relaxations and elastic bands in our DFT code, with starts and steps from PET-MAD (96 atoms): 2,400 s on 8 vCPUs (Intel Xeon).", "a search for paths with PET-MAD, and its r²SCAN+rVV10 saddles in our DFT code, 2 runs (96 atoms): 2,908 to 6,650 s each on 16 vCPUs (Intel Xeon).", "r²SCAN+rVV10 single points in our DFT code, with a search for lower electronic states and Bader charges (96 atoms): 397 s on 8 vCPUs (Intel Xeon).", "the phases, bands and saddle relaxed again in r²SCAN, in our DFT code, with steps from PET-MAD (96 atoms): 1,673 s on 8 vCPUs (Intel Xeon).", "r²SCAN single points in our DFT code, with a search for lower electronic states (96 atoms): 278 s on 8 vCPUs (Intel Xeon).", "the phases, bands and saddle relaxed again in PBEsol, in our DFT code, with steps from PET-MAD (96 atoms): 1,052 s on 8 vCPUs (Intel Xeon).", "PBEsol single points in our DFT code, with a search for lower electronic states (96 atoms): 74 s on 8 vCPUs (AMD EPYC 9755).", "the phases, bands and saddle relaxed again in LDA, in our DFT code, with steps from PET-MAD (96 atoms): 680 s on 8 vCPUs (Intel Xeon).", "LDA single points in our DFT code, with a search for lower electronic states (96 atoms): 105 s on 8 vCPUs (Intel Xeon).", "HSE06 single points in our DFT code, with a search for lower electronic states (96 atoms): 506 s on 16 vCPUs (AMD EPYC).", "r²SCAN+rVV10 single points in our DFT code, with a search for lower electronic states and Berry phases (96 atoms): 298 s on 8 vCPUs (Intel Xeon).", "r²SCAN single points in our DFT code, with a search for lower electronic states and Berry phases (96 atoms): 270 s on 8 vCPUs (Intel Xeon).", "PBEsol single points in our DFT code, with a search for lower electronic states and Berry phases (96 atoms): 164 s on 8 vCPUs (Intel Xeon).", "LDA single points in our DFT code, with a search for lower electronic states and Berry phases (96 atoms): 131 s on 8 vCPUs (AMD EPYC 9755)."]}